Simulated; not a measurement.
{"formula": "CsKGeSe3", "space_group": "C2/m", "property": "relaxed structure and formation energy", "method": {"name": "r²SCAN+rVV10", "program": "dft"}, "notes": ["A learned potential took the relaxation's first steps, and DFT finished it. No distortion of lower symmetry was looked for, except any that an order of spins or orbitals brings, so the crystal may be unstable against one.", "The hull is built from a list of measured and predicted phases of these elements, in the same method. Most of those were relaxed by a learned potential and then loosely by DFT, which in a few left the potential's cell as it was.", "A label such as Se1 counts that element's sites, in the structure's order.", "The formation energy is relative to bcc Cs, bcc K, diamond Ge and trigonal Se.", "Our list of phases has no other structure of this formula, so none was compared.", "The gap in r²SCAN+rVV10 is typically 20 to 30% too narrow, by our tests."], "values": {"formation_energy_eV_per_atom": -1.039, "energy_above_hull_meV_per_atom": 1, "cohesive_energy_eV_per_atom": 3.35, "band_gap_eV": 1.8, "gap_is_direct": false, "least_direct_gap_eV": 1.89, "density_g_per_cm3": 3.94, "volume_Å3_per_atom": 33.87, "magnetic_order": "none", "dimensions_of_bonding": 3, "is_polar": false, "nearest_neighbours_Å": {"Ge–Se": 2.29, "K–Se": 3.25, "Cs–Se": 3.57}, "neighbours": {"Cs": "7 Se at 3.57 to 3.90 Å [distorted CsSe₇ pentagonal bipyramid; 2 more Se at 4.46 Å]", "K": "7 Se at 3.25 to 3.62 Å", "Ge": "4 Se (1 at 2.29, 1 at 2.30 and 2 at 2.44 Å) [GeSe₄ tetrahedron, angles 94 to 116°]", "Se1": "2 Ge at 2.44 Å (86° apart), 2 K at 3.62 Å and 2 Cs at 3.90 Å", "Se2": "1 Ge at 2.29 Å, 3 K (1 at 3.29 and 2 at 3.61 Å) and 2 Cs at 3.57 and 3.62 Å", "Se3": "1 Ge at 2.30 Å, 2 K at 3.25 and 3.26 Å and 3 Cs (1 at 3.61 and 2 at 3.64 Å)"}, "shortest_distances_of_other_pairs_Å": {"Ge–Ge": 3.34, "K–Ge": 3.84}, "lowest_mixture_of_other_formulas": [{"formula": "Cs2GeSe3", "space_group": "C2/m", "share_of_atoms": 0.5, "formation_energy_eV_per_atom": -1.071, "structure_is_from": "the Materials Project"}, {"formula": "K2GeSe3", "space_group": "P-1", "share_of_atoms": 0.5, "formation_energy_eV_per_atom": -1.009, "structure_is_from": "the Materials Project"}], "energy_above_that_mixture_meV_per_atom": 1}, "structure": {"cell": {"a": 13.976, "b": 7.156, "c": 10.158, "beta": 126.86}, "sites": [["Cs", "4i", 0.1975, 0, 0.824], ["K", "4i", 0.415, 0, 0.6351], ["Ge", "4i", 0.1256, 0, 0.1925], ["Se", "4g", 0, 0.2496, 0], ["Se", "4i", 0.1212, 0, 0.4144], ["Se", "4i", 0.3118, 0, 0.2502]], "relaxed_in": "r²SCAN+rVV10", "before_relaxation": {"source": "a calculated one from the Open Quantum Materials Database", "space_group": "C2/m", "cell": {"a": 14.398, "b": 7.273, "c": 10.439, "beta": 126.79}, "sites": [["Cs", "4i", 0.1908, 0, 0.8179], ["K", "4i", 0.4086, 0, 0.6186], ["Ge", "4i", 0.1235, 0, 0.1873], ["Se", "4g", 0, 0.2497, 0], ["Se", "4i", 0.1218, 0, 0.4091], ["Se", "4i", 0.3056, 0, 0.2393]]}}, "notes_on_the_results": {"notes": ["Through its 4 Se, Ge shares an edge with 1 Ge. That count leaves out Cs and K.", "The relaxed crystal is itself among the listed phases, one from OQMD.", "No moments survive from a start with parallel spins.", "The band gap is indirect, from Γ to the zone-boundary point k = (1, 0, −0.5). The least direct gap lies at the zone-boundary point k = (1, 0, −0.5). Here k is in the reciprocal axes of the conventional cell."], "on_the_method": {"known_error": "On compounds with a large volume per atom in our tests, it missed measured formation enthalpies by 0.06 eV per atom and volumes by 1.7% on average. Its competing phases and elements may have used any of our builds. Put on one zero, their energies agreed within 0.13 meV per atom in nine of ten, but about one magnetic run in fifty ended in another state."}}, "run_times": {"relaxation_and_ground_state": ["The learned potential PET-MAD, first guess at the structure, which DFT may not use (12 atoms): 12 s on 4 vCPUs (AMD EPYC).", "r²SCAN+rVV10 single point (12 atoms, 24 k-points, spin-polarised): 27 s on 4 vCPUs (Intel Xeon).", "r²SCAN+rVV10 single point (12 atoms, 108 k-points): 9 s on 16 vCPUs (Intel Xeon).", "r²SCAN+rVV10 relaxation (12 atoms, 24 k-points, 8 steps): 15 s on 16 vCPUs (Intel Xeon).", "r²SCAN+rVV10 single point with band energies, 2 runs (12 atoms, 30 k-points): 9 s (bands at 38 k-points) and 11 s (bands at 73 k-points) on 16 vCPUs (Intel Xeon).", "Together these used 14 vCPU-minutes."]}}